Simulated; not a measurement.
{"formula": "VW2Mo5", "space_group": "I4/mmm", "property": "surface energy and work function", "of": {"face": "(1 0 0)", "termination": "half a plane of Mo, with VW2Mo at 1.57 Å beneath it as cut"}, "method": {"name": "r²SCAN on a slab", "program": "dft", "known_error": "In our r²SCAN tests, work functions were 0.2 eV too low on average and up to 0.7 (37 faces of 16 crystals), and five elements' mean surface energies within 21% of measurement; compounds' are untested."}, "notes": ["The surface stress is rough: in our test on one face of a metal, it went from 0.8 to 1.9 N/m with the mesh and the thickness.", "The cut leaves half of one plane on each side, and a face that ends in a whole plane can have very different values.", "The cut breaks 30.5 Mo–Mo (2.72 to 3.14 Å), 25.4 W–Mo (2.72 to 3.14 Å), 10.2 V–Mo (2.72 Å) and 5.1 V–W (3.14 Å) bonds per nm², for the two new faces together.", "The slab is bare and stoichiometric. A learned potential (PET-OMat) chose its cut and starting positions, from which r²SCAN relaxed it. A reconstruction may have been missed, and no other thickness was tried.", "The values leave out spin–orbit coupling."], "structure": {"cell": {"a": 6.274, "c": 6.27}, "sites": [["V", "2a", 0, 0, 0], ["W", "4c", 0, 0.5, 0], ["Mo", "2b", 0, 0, 0.5], ["Mo", "8f", 0.25, 0.25, 0.25]], "relaxed_in": "r²SCAN", "starting_structure": "a calculated one from the Alexandria database", "slab": {"atoms": 32, "thickness_A": 12.5, "surface_cell": {"a": 6.27, "b": 6.27, "gamma": 90.0}}}, "values": {"surface_energy_J_per_m2": 3.71, "work_function_eV": 3.57, "tensile_surface_stress_averaged_over_directions_N_per_m": 2.9, "outer_atoms_move_out_from_slab_middle_A": {"Mo": -0.27}}, "ground_state": {"method": "r²SCAN", "program": "dft", "energy_above_hull_meV_per_atom": 7, "magnetic_order": "none"}, "notes_on_the_results": {"notes": ["Another cut of this face gives 3.81 J/m², as the mean of its two sides."]}, "run_times": {"this_property": ["The learned potential PET-OMat, first guess at the structure, which DFT may not use (8 atoms): 9 s on 4 vCPUs (AMD EPYC).", "The learned potential PET-OMat, screening and relaxations of candidate slabs, 3 runs (at most 112 atoms): from 21 s (1 face) to 1.8 min (12 faces) on 16 vCPUs, summing to 2.9 min.", "r²SCAN relaxation in a fixed cell, 4 runs (cell with vacuum): from 39 s (32 atoms, 36 k-points, 6 steps) to 72 s (24 atoms, 49 k-points, 5 steps) on 16 vCPUs, summing to 3.4 min.", "r²SCAN single point, 4 runs (cell with vacuum): from 26 s (24 atoms, 100 k-points) to 85 s (32 atoms, 81 k-points) on 16 vCPUs, summing to 4.2 min.", "r²SCAN single point, 3 runs (8 atoms): from 62 s (1,500 k-points) to 2.0 min (1,701 k-points) on 4 vCPUs (Intel Xeon), summing to 4.1 min.", "Together these used 3.1 vCPU-hours.", "These runs were for 4 cuts of its faces together."]}}